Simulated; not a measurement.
{"material": "Zn(0001) on Pd₂Si(0001) (Fe₂P structure)", "family": "metal films on ceramics with which they would react", "design": {"metal": "Zn(0001)", "substrate": "Pd2Si(0001)"}, "interface": "Zn(0001) on Pd₂Si(0001) (Fe₂P structure)", "metal_structure": "hcp", "model": "A clean film on a clean face, at 0 K. It is strained to a common cell with at least six of its atoms to a layer, and never to a smaller one or a multiple of that, even where the two lattices match, so it usually meets the face at many different sites. The work of adhesion is the work to part them, or twice the metal's surface energy if that is less. The contact angle follows from it by the Young–Dupré equation.", "method": "r²SCAN+rVV10 with PAW at 450 eV, in the DFT code. The learned potential PET-MAD searched for the face's reconstruction and the film's placing, and DFT relaxed the lowest that it found, with the ceramic's lower half held and the film's outer layers rigid. There is no dipole correction. Each material's crystal and surface energy, and an insulator's band edges, were calculated once beforehand, and aren't among this design's timed runs.", "check_against_measurements": {"summary": "This method failed its check. On 45 pairs that would react, changes in the work of adhesion were 1.3 J/m² from those of liquid drops, mostly read at second hand, where 0.45 was allowed and predicting none gives 0.94. Under half of the large changes had the right sign. The drops' works were divided by 0.78, for temperature. A real drop lies on the products of its reaction, while this film lies on the unreacted crystal. The angle was not scored, and the height and any barrier are unchecked.", "properties": {}}, "work_of_adhesion_J_per_m2": 1.15, "work_to_part_J_per_m2": 2.02, "work_to_part_before_sides_relax_J_per_m2": 2.79, "work_to_part_by_PET_MAD_J_per_m2": 1.82, "given_back_as_sides_relax_J_per_m2": {"film": 0.53, "ceramic": 0.24}, "contact_angle_degrees": 0, "metal_surface_energy_J_per_m2": 0.58, "ceramic_surface_energy_mean_of_both_faces_J_per_m2": 1.91, "first_layer_above_highest_ceramic_atom_angstrom": 1.86, "first_layer_to_nearest_ceramic_atom": {"Zn–Pd": {"least_angstrom": 2.48, "mean_angstrom": 2.62, "film_atoms": 19, "film_atoms_near_the_least": 18, "near_means_within_angstrom": 0.35}, "Zn–Si": {"least_angstrom": 2.48, "mean_angstrom": 3.1, "film_atoms": 19, "film_atoms_near_the_least": 8, "near_means_within_angstrom": 0.35}}, "in_the_top_angstrom_of_a_cell_of_the_bare_face": "1 Si and 3 Pd", "area_angstrom2": 108.4, "film_principal_strains": [-0.0193, -0.0193], "angle_as_laid_between_film_shortest_in_plane_bond_and_face_shortest_repeat_degrees": 6.6, "k_mesh": [3, 3, 1], "crystals": ["Pd₂Si is indexed in P-62m, with a = 6.460 Å, c = 3.479 Å, as DFT relaxed it. It started from the Crystallography Open Database's entry 9017376, which PET-MAD relaxed first."], "structure_relaxed_by_PET_MAD": {"cell_angstrom": [[0.0, -11.189, 0.0], [9.69, -5.595, 0.0], [0.0, 0.0, 29.511]], "elements": ["Pd", "Pd", "Pd", "Pd", "Pd", "Pd", "Pd", "Pd", "Pd", "Si", "Si", "Si", "Si", "Si", "Si", "Pd", "Pd", "Pd", "Pd", "Pd", "Pd", "Pd", "Pd", "Pd", "Si", "Si", "Si", "Pd", "Pd", "Pd", "Pd", "Pd", "Pd", "Pd", "Pd", "Pd", "Si", "Si", "Si", "Si", "Si", "Si", "Pd", "Pd", "Pd", "Pd", "Pd", "Pd", "Pd", "Pd", "Pd", "Si", "Si", "Si", "Pd", "Pd", "Pd", "Pd", "Pd", "Pd", "Pd", "Pd", "Pd", "Si", "Si", "Si", "Si", "Si", "Si", "Pd", "Pd", "Pd", "Pd", "Pd", "Pd", "Pd", "Pd", "Pd", "Si", "Si", "Si", "Zn", "Zn", "Zn", "Zn", "Zn", "Zn", "Zn", "Zn", "Zn", "Zn", "Zn", "Zn", "Zn", "Zn", "Zn", "Zn", "Zn", "Zn", "Zn", "Zn", "Zn", "Zn", "Zn", "Zn", "Zn", "Zn", "Zn", "Zn", "Zn", "Zn", "Zn", "Zn", "Zn", "Zn", "Zn", "Zn", "Zn", "Zn", "Zn", "Zn", "Zn", "Zn", "Zn", "Zn", "Zn", "Zn", "Zn", "Zn", "Zn", "Zn", "Zn", "Zn", "Zn", "Zn", "Zn", "Zn", "Zn", "Zn", "Zn", "Zn", "Zn", "Zn", "Zn", "Zn", "Zn", "Zn", "Zn", "Zn", "Zn", "Zn", "Zn", "Zn", "Zn", "Zn", "Zn", "Zn"], "positions_angstrom": [[4.684, -11.189, 5.5], [1.454, -5.594, 5.5], [7.914, -5.594, 5.5], [0.887, -9.653, 5.502], [7.347, -9.653, 5.502], [4.117, -4.058, 5.502], [4.117, -7.134, 5.5], [0.887, -1.539, 5.5], [7.347, -12.729, 5.5], [9.69, -13.056, 5.772], [6.46, -7.461, 5.772], [3.23, -1.866, 5.772], [3.228, -9.325, 5.774], [9.688, -9.325, 5.774], [6.458, -3.73, 5.774], [2.514, -11.192, 7.216], [8.974, -11.192, 7.216], [5.744, -5.597, 7.216], [1.972, -7.772, 7.216], [8.432, -7.772, 7.216], [5.202, -13.367, 7.216], [5.201, -9.013, 7.217], [1.971, -3.418, 7.217], [8.431, -14.608, 7.217], [6.459, -11.19, 7.144], [3.229, -5.596, 7.144], [9.689, -5.596, 7.144], [4.75, -11.19, 8.963], [1.52, -5.595, 8.963], [7.981, -5.595, 8.963], [0.855, -9.709, 8.963], [7.315, -9.709, 8.963], [4.085, -4.114, 8.963], [4.085, -7.076, 8.963], [0.855, -1.481, 8.963], [7.315, -12.67, 8.963], [0.0, -7.46, 8.963], [6.46, -7.46, 8.963], [3.23, -1.865, 8.963], [3.23, -9.325, 8.963], [0.0, -3.73, 8.963], [6.46, -3.73, 8.963], [2.589, -11.255, 10.709], [8.958, -11.166, 10.726], [5.791, -5.56, 10.709], [1.962, -7.79, 10.68], [8.396, -7.775, 10.764], [5.246, -13.416, 10.787], [5.165, -9.037, 10.691], [2.025, -3.385, 10.742], [8.368, -14.532, 10.744], [6.46, -11.226, 10.759], [3.254, -5.551, 10.726], [-0.035, -0.024, 10.714], [4.764, -11.232, 12.551], [1.443, -5.625, 12.403], [7.924, -5.459, 12.521], [0.876, -9.755, 12.35], [7.201, -9.67, 12.514], [4.19, -4.144, 12.589], [4.113, -7.11, 12.368], [0.897, -1.499, 12.453], [7.404, -12.542, 12.708], [0.027, -7.508, 12.391], [6.462, -7.391, 12.41], [3.248, -1.92, 12.602], [3.256, -9.378, 12.393], [9.617, -9.327, 12.487], [6.522, -3.574, 12.604], [2.464, -11.111, 14.202], [8.833, -10.529, 14.643], [5.685, -6.143, 14.461], [2.051, -7.863, 14.073], [8.401, -7.675, 14.038], [5.233, -13.361, 14.382], [4.747, -9.114, 14.536], [1.854, -3.583, 14.164], [8.773, -14.509, 14.274], [6.361, -10.99, 14.377], [3.148, -5.716, 14.106], [9.723, -5.588, 14.218], [13.881, -27.954, 16.064], [11.979, -26.038, 16.221], [10.128, -23.929, 15.853], [17.266, -29.577, 15.74], [16.195, -27.752, 17.125], [14.577, -25.682, 17.194], [13.199, -23.804, 16.169], [11.456, -21.71, 16.409], [9.891, -19.585, 16.105], [18.717, -27.536, 17.164], [16.794, -25.489, 15.898], [15.5, -23.079, 17.034], [13.908, -21.079, 15.858], [12.566, -18.891, 15.896], [10.872, -28.306, 16.459], [18.882, -31.78, 16.838], [17.909, -23.034, 16.225], [16.422, -20.854, 15.73], [14.903, -30.124, 17.036], [15.115, -28.764, 19.334], [13.511, -26.734, 19.346], [12.106, -24.58, 19.223], [19.259, -30.466, 19.154], [17.702, -28.474, 19.327], [16.177, -26.326, 19.275], [14.619, -24.236, 19.33], [13.174, -22.192, 18.415], [11.615, -20.156, 19.271], [10.666, -22.538, 19.007], [18.749, -26.008, 19.302], [17.208, -24.023, 18.703], [15.694, -21.91, 19.377], [14.125, -19.941, 19.302], [12.648, -29.073, 18.496], [11.085, -26.903, 18.619], [10.052, -18.186, 18.616], [18.269, -21.702, 19.303], [16.79, -30.858, 18.55], [13.8, -28.148, 21.641], [12.27, -26.087, 21.641], [10.74, -24.026, 21.641], [17.88, -29.915, 21.641], [16.35, -27.854, 21.641], [14.82, -25.792, 21.641], [13.29, -23.731, 21.641], [11.76, -21.67, 21.641], [10.23, -19.609, 21.641], [18.9, -27.559, 21.641], [17.37, -25.498, 21.641], [15.84, -23.437, 21.641], [14.31, -21.376, 21.641], [12.78, -19.314, 21.641], [11.25, -28.443, 21.641], [19.41, -31.976, 21.641], [18.39, -23.142, 21.641], [16.86, -21.081, 21.641], [15.33, -30.209, 21.641], [15.16, -28.737, 24.011], [13.63, -26.676, 24.011], [12.1, -24.615, 24.011], [19.24, -30.504, 24.011], [17.71, -28.443, 24.011], [16.18, -26.381, 24.011], [14.65, -24.32, 24.011], [13.12, -22.259, 24.011], [11.59, -20.198, 24.011], [10.57, -22.553, 24.011], [18.73, -26.087, 24.011], [17.2, -24.026, 24.011], [15.67, -21.964, 24.011], [14.14, -19.903, 24.011], [12.61, -29.032, 24.011], [11.08, -26.97, 24.011], [10.06, -18.136, 24.011], [18.22, -21.67, 24.011], [16.69, -30.798, 24.011]]}, "structure_relaxed_by_DFT": {"cell_angstrom": [[0.0, -11.189, 0.0], [9.69, -5.595, 0.0], [0.0, 0.0, 29.511]], "elements": ["Pd", "Pd", "Pd", "Pd", "Pd", "Pd", "Pd", "Pd", "Pd", "Si", "Si", "Si", "Si", "Si", "Si", "Pd", "Pd", "Pd", "Pd", "Pd", "Pd", "Pd", "Pd", "Pd", "Si", "Si", "Si", "Pd", "Pd", "Pd", "Pd", "Pd", "Pd", "Pd", "Pd", "Pd", "Si", "Si", "Si", "Si", "Si", "Si", "Pd", "Pd", "Pd", "Pd", "Pd", "Pd", "Pd", "Pd", "Pd", "Si", "Si", "Si", "Pd", "Pd", "Pd", "Pd", "Pd", "Pd", "Pd", "Pd", "Pd", "Si", "Si", "Si", "Si", "Si", "Si", "Pd", "Pd", "Pd", "Pd", "Pd", "Pd", "Pd", "Pd", "Pd", "Si", "Si", "Si", "Zn", "Zn", "Zn", "Zn", "Zn", "Zn", "Zn", "Zn", "Zn", "Zn", "Zn", "Zn", "Zn", "Zn", "Zn", "Zn", "Zn", "Zn", "Zn", "Zn", "Zn", "Zn", "Zn", "Zn", "Zn", "Zn", "Zn", "Zn", "Zn", "Zn", "Zn", "Zn", "Zn", "Zn", "Zn", "Zn", "Zn", "Zn", "Zn", "Zn", "Zn", "Zn", "Zn", "Zn", "Zn", "Zn", "Zn", "Zn", "Zn", "Zn", "Zn", "Zn", "Zn", "Zn", "Zn", "Zn", "Zn", "Zn", "Zn", "Zn", "Zn", "Zn", "Zn", "Zn", "Zn", "Zn", "Zn", "Zn", "Zn", "Zn", "Zn", "Zn", "Zn", "Zn", "Zn", "Zn"], "positions_angstrom": [[4.684, -11.189, 5.5], [1.454, -5.594, 5.5], [7.914, -5.594, 5.5], [0.887, -9.653, 5.502], [7.347, -9.653, 5.502], [4.117, -4.058, 5.502], [4.117, -7.134, 5.5], [0.887, -1.539, 5.5], [7.347, -12.729, 5.5], [9.69, -13.056, 5.772], [6.46, -7.461, 5.772], [3.23, -1.866, 5.772], [3.228, -9.325, 5.774], [9.688, -9.325, 5.774], [6.458, -3.73, 5.774], [2.514, -11.192, 7.216], [8.974, -11.192, 7.216], [5.744, -5.597, 7.216], [1.972, -7.772, 7.216], [8.432, -7.772, 7.216], [5.202, -13.367, 7.216], [5.201, -9.013, 7.217], [1.971, -3.418, 7.217], [8.431, -14.608, 7.217], [6.459, -11.19, 7.144], [3.229, -5.596, 7.144], [9.689, -5.596, 7.144], [4.75, -11.19, 8.963], [1.52, -5.595, 8.963], [7.981, -5.595, 8.963], [0.855, -9.709, 8.963], [7.315, -9.709, 8.963], [4.085, -4.114, 8.963], [4.085, -7.076, 8.963], [0.855, -1.481, 8.963], [7.315, -12.67, 8.963], [0.0, -7.46, 8.963], [6.46, -7.46, 8.963], [3.23, -1.865, 8.963], [3.23, -9.325, 8.963], [0.0, -3.73, 8.963], [6.46, -3.73, 8.963], [2.587, -11.3, 10.712], [8.973, -11.16, 10.684], [5.797, -5.546, 10.691], [1.965, -7.797, 10.642], [8.402, -7.761, 10.726], [5.224, -13.396, 10.74], [5.171, -9.049, 10.672], [1.996, -3.379, 10.737], [8.382, -14.571, 10.712], [6.455, -11.22, 10.731], [3.242, -5.544, 10.708], [-0.023, -0.033, 10.713], [4.779, -11.257, 12.55], [1.443, -5.654, 12.387], [7.938, -5.476, 12.52], [0.905, -9.759, 12.326], [7.266, -9.664, 12.435], [4.167, -4.114, 12.519], [4.108, -7.106, 12.301], [0.851, -1.488, 12.489], [7.414, -12.59, 12.598], [0.045, -7.527, 12.293], [6.462, -7.411, 12.398], [3.225, -1.895, 12.594], [3.286, -9.394, 12.359], [9.65, -9.306, 12.432], [6.502, -3.616, 12.493], [2.456, -11.102, 14.178], [8.957, -10.65, 14.436], [5.641, -6.004, 14.316], [2.171, -7.914, 14.08], [8.332, -7.649, 14.122], [5.345, -13.418, 14.327], [5.09, -9.009, 14.267], [1.902, -3.588, 14.097], [8.849, -14.454, 14.2], [6.514, -11.009, 14.277], [3.161, -5.712, 14.062], [9.704, -5.558, 14.264], [14.04, -27.93, 15.776], [12.132, -26.09, 16.231], [10.26, -23.958, 15.837], [17.382, -29.616, 15.717], [16.231, -27.794, 16.994], [14.682, -25.697, 16.879], [13.24, -23.767, 16.154], [11.526, -21.688, 16.338], [10.014, -19.6, 16.007], [18.768, -27.589, 16.946], [17.114, -25.571, 16.143], [15.672, -23.255, 16.772], [14.025, -21.078, 15.887], [12.684, -18.882, 15.784], [11.018, -28.378, 16.518], [19.105, -31.857, 16.63], [18.118, -23.089, 16.417], [16.575, -20.934, 15.595], [15.041, -30.097, 16.902], [15.037, -28.672, 19.1], [13.503, -26.63, 18.985], [12.036, -24.515, 19.015], [19.194, -30.393, 18.831], [17.655, -28.394, 19.105], [16.118, -26.248, 19.042], [14.536, -24.186, 18.99], [13.094, -22.17, 18.352], [11.535, -20.131, 19.009], [10.587, -22.482, 18.922], [18.684, -25.965, 18.941], [17.148, -23.926, 18.835], [15.599, -21.854, 19.06], [14.037, -19.895, 19.001], [12.581, -29.019, 18.575], [11.041, -26.848, 18.696], [10.026, -18.08, 18.8], [18.164, -21.592, 18.951], [16.674, -30.75, 18.767], [13.737, -28.068, 21.324], [12.207, -26.006, 21.324], [10.677, -23.945, 21.324], [17.817, -29.834, 21.324], [16.287, -27.773, 21.324], [14.757, -25.712, 21.324], [13.227, -23.651, 21.324], [11.697, -21.59, 21.324], [10.167, -19.528, 21.324], [18.837, -27.479, 21.324], [17.307, -25.418, 21.324], [15.777, -23.356, 21.324], [14.247, -21.295, 21.324], [12.717, -19.234, 21.324], [11.187, -28.362, 21.324], [19.347, -31.896, 21.324], [18.327, -23.062, 21.324], [16.797, -21.001, 21.324], [15.267, -30.129, 21.324], [15.097, -28.656, 23.694], [13.567, -26.595, 23.694], [12.037, -24.534, 23.694], [19.177, -30.423, 23.694], [17.647, -28.362, 23.694], [16.117, -26.301, 23.694], [14.587, -24.24, 23.694], [13.057, -22.178, 23.694], [11.527, -20.117, 23.694], [10.507, -22.473, 23.694], [18.667, -26.006, 23.694], [17.137, -23.945, 23.694], [15.607, -21.884, 23.694], [14.077, -19.823, 23.694], [12.547, -28.951, 23.694], [11.017, -26.89, 23.694], [9.997, -18.056, 23.694], [18.157, -21.59, 23.694], [16.627, -30.718, 23.694]]}, "work_of_adhesion_is_capped": "The calculated work to part is larger than the metal's own work of cohesion, so the work of adhesion is the latter. The work to part is the interface's, and a margin of under about 0.1 J/m² doesn't settle which would break first.", "notes_on_the_results": {"warnings": ["The ceramic's top, from which the height is taken, is at its highest Pd, and 0.27 Å above the bare face's. Of the atoms in its outer 1 Å, 6 of 9 Pd have risen by 0.11 to 0.37 Å, 1 of 3 Si has risen by 0.11 Å and 1 of 3 Si has sunk by 0.10 Å. The rest have kept their heights within 0.1 Å.", "By PET-MAD's energies of known phases, these two would react, by 0.09 eV an atom. This is their contact before any new phase has grown."]}, "run_times": ["search of a film's placings with PET-MAD (157 atoms): 167 s on 16 vCPUs (AMD EPYC).", "r²SCAN+rVV10 relaxation of a slab, 5 runs (76 to 157 atoms): 106 to 4,373 s each on 16 vCPUs (AMD EPYC, Intel Xeon)."]}